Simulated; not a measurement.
{"formula": "MgRh2Zn8", "space_group": "C2/m", "property": "Bader charges", "method": {"name": "r²SCAN, with Bader's analysis of the density", "program": "our DFT code", "known_error": "In our tests on over 100 crystals, our DFT code's and VASP's mean charges of an element differed by 0.01 e in the median, and by about 0.3 e at most, in perchlorates, where our DFT code's match a calculation with all the electrons."}, "notes": ["Sites are numbered by element in the order of the structure's list, and are given only where an element's atoms differ by 0.05 e or more.", "A Bader charge is not an oxidation state: in a salt it's usually smaller, and in an alloy it also counts how the atoms share the space.", "Our own script averages the atoms' charges, and gives any maximum of the density on a bond between two like atoms of a non-metal or metalloid to those atoms.", "Electrons between the atoms, as in an electride, count as an atom's unless the density has a maximum there."], "values": {"mean_charges_e": {"Mg": 1.58, "Rh": -0.87, "Zn": 0.02}, "charges_of_unlike_sites_e": {"Zn1": 0.1, "Zn2": 0.15, "Zn3": -0.11, "Zn4": -0.04}, "mean_basin_volumes_Å3": {"Mg": 6.2, "Rh": 18.7, "Zn": 14.7}}, "structure": {"cell": {"a": 12.794, "b": 4.183, "c": 6.729, "beta": 116.54}, "sites": [["Mg", "2a", 0, 0, 0], ["Rh", "4i", 0.2514, 0, 0.3111], ["Zn", "4i", 0.1009, 0, 0.4752], ["Zn", "4i", 0.2096, 0, 0.8941], ["Zn", "4i", 0.3686, 0, 0.7421], ["Zn", "4i", 0.4385, 0, 0.2678]], "relaxed_in": "r²SCAN", "starting_structure": "a calculated one from the Alexandria database"}, "ground_state": {"method": "r²SCAN", "program": "our DFT code", "energy_above_hull_meV_per_atom": 85, "magnetic_order": "none"}, "run_times": {"this_property": ["Our DFT code, r²SCAN single point with Bader charges (11 atoms, 576 k-points): 31 s on 16 vCPUs (Intel Xeon)."]}}